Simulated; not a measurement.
{"formula": "ZrNiGa2", "space_group": "I4mm", "property": "electric field gradients and quadrupole couplings", "method": {"name": "r²SCAN", "program": "our DFT code", "known_error": "In our tests on 74 crystals, 83 quadrupole couplings of various elements lay typically 10% from the measured ones, and within 25% four times in five, though small ones can be far off."}, "notes": ["The gradients are for atoms at rest. Vzz is the tensor's principal value of largest size. A coupling is the size of eQVzz/h, for the isotope's tabulated quadrupole moment Q (Stone, IAEA, INDC(NDS)-0833, 2021). A site's number counts its element's sites in the structure's order.", "The remaining notes are on the crystal's structure and ground state.", "A real form can lie above another if it is made at high pressure or temperature. DFT can also misrank two forms, as r²SCAN puts rutile above anatase, and hcp Co above bcc."], "caution": "Some of these results are doubtful; see the notes after them.", "structure": {"cell": {"a": 12.297, "c": 8.072}, "sites": [["Zr", "2a", 0, 0, 0], ["Zr", "2a", 0, 0, 0.438], ["Zr", "8c", 0.2033, 0.2033, 0.569], ["Zr", "8d", 0.2864, 0, 0.0604], ["Ni", "4b", 0, 0.5, 0.3314], ["Ni", "8c", 0.1626, 0.1626, 0.9039], ["Ni", "8d", 0.2175, 0, 0.4162], ["Ga", "8c", 0.1343, 0.1343, 0.2215], ["Ga", "8d", 0.1586, 0, 0.728], ["Ga", "8d", 0.3824, 0, 0.5799], ["Ga", "16e", 0.1407, 0.3522, 0.3171]], "relaxed_in": "r²SCAN", "starting_structure": "a calculated one from the Materials Project"}, "values": {"sites": {"Zr1": {"Vzz_1e21_V_per_m2": 5.12, "asymmetry": 0.0, "isotope": "91Zr", "quadrupole_coupling_size_MHz": 21.8, "highest_NQR_line_MHz": 6.54}, "Zr2": {"Vzz_1e21_V_per_m2": 6.89, "asymmetry": 0.0, "isotope": "91Zr", "quadrupole_coupling_size_MHz": 29.3, "highest_NQR_line_MHz": 8.79}, "Zr3": {"Vzz_1e21_V_per_m2": -3.41, "asymmetry": 0.54, "isotope": "91Zr", "quadrupole_coupling_size_MHz": 14.5, "highest_NQR_line_MHz": 4.14}, "Zr4": {"Vzz_1e21_V_per_m2": -3.85, "asymmetry": 0.64, "isotope": "91Zr", "quadrupole_coupling_size_MHz": 16.4, "highest_NQR_line_MHz": 4.6}, "Ni1": {"Vzz_1e21_V_per_m2": -1.08, "asymmetry": 0.19, "isotope": "61Ni", "quadrupole_coupling_size_MHz": 4.23, "highest_NQR_line_MHz": 2.13}, "Ni2": {"Vzz_1e21_V_per_m2": -1.1, "asymmetry": 0.7, "isotope": "61Ni", "quadrupole_coupling_size_MHz": 4.31, "highest_NQR_line_MHz": 2.32}, "Ni3": {"Vzz_1e21_V_per_m2": 2.23, "asymmetry": 0.6, "isotope": "61Ni", "quadrupole_coupling_size_MHz": 8.72, "highest_NQR_line_MHz": 4.61}, "Ga1": {"Vzz_1e21_V_per_m2": -5.75, "asymmetry": 0.77, "Vzz_axis": "towards a neighbouring Ni", "isotope": "69Ga", "quadrupole_coupling_size_MHz": 23.8, "highest_NQR_line_MHz": 13.0}, "Ga2": {"Vzz_1e21_V_per_m2": 8.79, "asymmetry": 0.24, "Vzz_axis": "at right angles to c", "isotope": "69Ga", "quadrupole_coupling_size_MHz": 36.4, "highest_NQR_line_MHz": 18.3}, "Ga3": {"Vzz_1e21_V_per_m2": -2.86, "asymmetry": 0.55, "Vzz_axis": "towards a neighbouring Ni", "isotope": "69Ga", "quadrupole_coupling_size_MHz": 11.8, "highest_NQR_line_MHz": 6.22}, "Ga4": {"Vzz_1e21_V_per_m2": -5.38, "asymmetry": 0.54, "Vzz_axis": "at 77° to its shortest bond (to Ni)", "isotope": "69Ga", "quadrupole_coupling_size_MHz": 22.2, "highest_NQR_line_MHz": 11.7}}}, "ground_state": {"method": "r²SCAN", "program": "our DFT code", "energy_above_hull_meV_per_atom": 13, "magnetic_order": "none"}, "notes_on_the_results": {"notes": ["By Löwdin's projections, Ga1's p orbital along the axis of Vzz holds 0.97 electrons, and the two across it 0.78 each on average; Ga2's p orbital along the axis of Vzz holds 0.66 electrons, and the two across it 0.89 each on average; Ga4's p orbital along the axis of Vzz holds 0.90 electrons, and the two across it 0.78 each on average. These counts move charge from anions to cations, so they compare only between sites with like neighbours, and to about 0.03 electron. In our tests such counts followed large changes of a gradient, but not always those of about 10%.", "The gradient at Ni1, Ni2 and Ni3 is less sure than the known error says. In our repeats of gradients over 0.3 × 10²¹ V/m² that passed our other checks, our DFT code's and VASP's sizes differed by over a quarter at 17 of 48 sites of Ni and 12 of 44 of Ir, against 4% of all others.", "At Zr1, Zr2, Zr3, Zr4, Ni1, Ni2 and Ni3, a coarser mesh of k-points may change the gradient by up to a quarter, or by 0.04 × 10²¹ V/m² where it is small.", "The remaining notes are on the crystal's structure and ground state.", "The crystal lies 13 meV per atom above another structure of this formula, one from Alexandria in space group Cmcm."]}, "run_times": {"this_property": ["Our DFT code, r²SCAN single point with electric field gradients, 2 runs (40 atoms): 61 s (96 k-points) and 1.7 min (180 k-points) on 16 vCPUs (AMD EPYC).", "Our DFT code, r²SCAN single point (40 atoms, 160 k-points): 1.7 min on 16 vCPUs (AMD EPYC).", "Together these used 71 vCPU-minutes."]}}